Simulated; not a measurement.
{"formula": "Ba2ZnScSe5", "space_group": "Cmc2_1", "property": "band gap", "method": {"name": "HSE06, without phonons or spin–orbit coupling", "program": "dft", "known_error": "In our tests HSE06 closed several narrow gaps, of up to 0.3 eV, and an optical one of 0.75 eV. A zero can also be false where the real crystal has a lower symmetry."}, "notes": ["The calculation keeps the crystal's symmetry, so it could miss a gap that needs orbitals or charges to order, or atoms to pair."], "structure": {"cell": {"a": 4.158, "b": 18.373, "c": 12.958}, "sites": [["Ba", "4a", 0, 0.1203, 0], ["Ba", "4a", 0, 0.1287, 0.3716], ["Zn", "4a", 0, 0.4401, 0.2563], ["Sc", "4a", 0, 0.2026, 0.675], ["Se", "4a", 0, 0.0501, 0.6556], ["Se", "4a", 0, 0.2989, 0.0391], ["Se", "4a", 0, 0.3083, 0.3174], ["Se", "4a", 0, 0.3451, 0.6833], ["Se", "4a", 0, 0.5013, 0.4194]], "relaxed_in": "r²SCAN+rVV10", "starting_structure": "a calculated one from the Alexandria database"}, "values": {"band_gap_eV": 0.0}, "ground_state": {"method": "r²SCAN+rVV10", "program": "dft", "energy_above_hull_meV_per_atom": 84, "band_gap_eV": 0.0, "magnetic_order": "none"}, "run_times": {"this_property": ["HSE06 single point with band energies (18 atoms, 60 k-points, bands at 4 k-points): 63 s on 32 vCPUs (Intel Xeon)."]}}